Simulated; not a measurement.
{"formula": "Rh3IrPt4", "space_group": "I4/mmm", "property": "orbital make-up of the electronic states", "method": {"name": "r²SCAN, with Löwdin's projections of the states", "program": "our DFT code", "known_error": "In our tests on 61 crystals, our DFT code and VASP agreed within 0.05 eV on a centre and 1 point on a share nine times in ten, but another choice of orbitals often changes a share by 10 to 60% of itself, and typically moves a centre by 0.1 eV, or by 0.3 for an early metal's d and 0.7 for a metal's p."}, "notes": ["Our DFT code projects the states on free atoms' orbitals, made orthogonal by Löwdin's method, and our own script averages over energy, so counts and shares are approximate.", "A shell's centre is the mean energy of the middle 80% of its filled states, over all its element's atoms, and its marks are the means around their 10% and 90% points. Its count includes its share of the bonds, so a formally empty shell has one too.", "Energies are from the Fermi level, and states are counted down to −12 eV. A shell may have gaps between its marks, so its centre is a mean and needn't be a level. Weight in a distant band can pull a mark far out, and the centre too.", "Densities of states are of both spins, and are converged to about 5%, except beside narrow peaks and in dips. Those at the Fermi level are averaged over about 0.1 eV, so beside a steep edge they take in its tail.", "The rest of the states lies in shells that aren't named, such as most elements' outer s, or in no orbital, as between the atoms. Most metals' empty p shells aren't projected on, so their neighbours' counts and shares take in part of that weight.", "These states are calculated without spin–orbit coupling, which would split Ir 5d and Pt 5d."], "values": {"filled_shells": {"Rh 4d": {"electrons_per_atom": 8.2, "centre_eV": -2.83, "lower_mark_eV": -5.9, "upper_mark_eV": -0.5}, "Ir 5d": {"electrons_per_atom": 7.8, "centre_eV": -3.37, "lower_mark_eV": -6.4, "upper_mark_eV": -0.6}, "Pt 5d": {"electrons_per_atom": 8.8, "centre_eV": -3.96, "lower_mark_eV": -6.3, "upper_mark_eV": -1.0}}, "states_at_the_fermi_level_per_eV_per_atom": 1.49, "mean_states_per_eV_per_atom_in_ranges_from_the_fermi_level": {"−1.5 to 0 eV": 1.24, "−0.3 to 0 eV": 1.43, "0 to 0.3 eV": 1.64, "0 to 1.5 eV": 0.83}, "shares_at_the_fermi_level_percent": {"Rh 4d": 43, "Pt 5d": 42, "Ir 5d": 12, "the rest": 3}, "states_at_the_fermi_level_per_eV_per_atom_of_its_element": {"Rh 4d": 1.7, "Ir 5d": 1.43, "Pt 5d": 1.25}}, "structure": {"cell": {"a": 3.881, "c": 15.457}, "sites": [["Rh", "2a", 0, 0, 0], ["Rh", "4e", 0, 0, 0.2503], ["Ir", "2b", 0, 0, 0.5], ["Pt", "8g", 0, 0.5, 0.1247]], "relaxed_in": "r²SCAN", "starting_structure": "a calculated one from the Alexandria database"}, "ground_state": {"method": "r²SCAN", "program": "our DFT code", "energy_above_hull_meV_per_atom": 50, "magnetic_order": "none"}, "notes_on_the_results": {"notes": ["Within 1.5 eV of the Fermi level the density of states, per eV and atom and averaged over about 0.1 eV, is highest (1.67) at +0.20 eV. Within 1.5 eV of the Fermi level it is lowest (0.19) at +1.35 eV."]}, "run_times": {"this_property": ["Our DFT code, r²SCAN single point with density of states (8 atoms, 10×10×10 k-mesh, 18×18×18 k-mesh for the density of states): 38 s on 16 vCPUs (Intel Xeon)."]}}